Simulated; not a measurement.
{"formula": "Sr2MgTeO6", "space_group": "Fm-3m", "property": "band gap", "method": {"name": "HSE06, without phonons or spin–orbit coupling, but for the values that name the coupling", "program": "dft"}, "notes": ["The change that spin–orbit coupling makes to the gap is from HSE06 made self-consistent with it."], "values": {"band_gap_eV": 4.49, "gap_type": "direct", "valence_top_at": "Γ", "conduction_bottom_at": "Γ", "least_direct_gap_eV": 4.49, "band_gap_with_spin_orbit_eV": 4.49, "least_direct_gap_with_spin_orbit_eV": 4.49}, "structure": {"cell": {"a": 7.922}, "sites": [["Sr", "8c", 0.25, 0.25, 0.25], ["Mg", "4a", 0, 0, 0], ["Te", "4b", 0.5, 0.5, 0.5], ["O", "24e", 0.2585, 0, 0]], "relaxed_in": "r²SCAN", "starting_structure": "a calculated one from the Open Quantum Materials Database"}, "ground_state": {"method": "r²SCAN", "program": "dft", "energy_above_hull_meV_per_atom": 0, "band_gap_eV": 3.44, "band_gap_with_spin_orbit_eV": 3.44, "magnetic_order": "none"}, "notes_on_the_results": {"on_the_method": {"known_error": "In our tests on crystals other than halides to which it gave 4 to 6 eV, HSE06 missed 14 measured band gaps by 0.4 eV on average, nearly always too narrow, and 28 edges of absorption by as much, either way."}}, "run_times": {"this_property": ["HSE06 single point, 2 runs (10 atoms): 6 s (3×3×3 k-mesh) and 10 s (4×4×4 k-mesh) on 16 vCPUs (AMD EPYC).", "HSE06+SOC single point (10 atoms, 3×3×3 k-mesh): 21 s on 16 vCPUs (AMD EPYC).", "Together these used 9.9 vCPU-minutes."]}}